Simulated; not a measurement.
{"formula": "C24H28B2N4Ni", "space_group": "P-1", "property": "electric field gradients and quadrupole couplings", "method": {"name": "r²SCAN+rVV10", "program": "our DFT code", "known_error": "In our tests on 74 crystals, 83 quadrupole couplings of various elements lay typically 10% from the measured ones, and within 25% four times in five, though small ones can be far off."}, "notes": ["The gradients are for atoms at rest. Vzz is the tensor's principal value of largest size. A coupling is the size of eQVzz/h, for the isotope's tabulated quadrupole moment Q (Stone, IAEA, INDC(NDS)-0833, 2021). A site's number counts its element's sites in the structure's order.", "The gradient at Ni is less sure than the known error says. In our repeats of gradients over 0.3 × 10²¹ V/m² that passed our other checks, our DFT code's and VASP's sizes differed by over a quarter at 17 of 48 sites of Ni and 12 of 44 of Ir, against 4% of all others.", "Our tests had no ²H, and no ¹⁴N in a molecule. Where water or a CH₃, NH₃ or NH₄ group turns, a measured coupling is an average, and can be far smaller.", "The remaining notes are on the crystal's structure and ground state.", "In a crystal of molecules, the gap in r²SCAN+rVV10 was typically 35 to 45% narrower than by G₀W₀ in our tests."], "caution": "Some of these results are doubtful; see the notes after them.", "values": {"sites": {"N1": {"Vzz_1e21_V_per_m2": -4.31, "asymmetry": 0.12, "isotope": "14N", "quadrupole_coupling_size_MHz": 2.13, "highest_NQR_line_MHz": 1.66}, "N2": {"Vzz_1e21_V_per_m2": -4.24, "asymmetry": 0.13, "isotope": "14N", "quadrupole_coupling_size_MHz": 2.1, "highest_NQR_line_MHz": 1.64}, "H1": {"Vzz_1e21_V_per_m2": 2.82, "asymmetry": 0.02, "isotope": "2H", "quadrupole_coupling_size_MHz": 0.195, "highest_NQR_line_MHz": 0.147}, "H2": {"Vzz_1e21_V_per_m2": 2.8, "asymmetry": 0.07, "isotope": "2H", "quadrupole_coupling_size_MHz": 0.193, "highest_NQR_line_MHz": 0.149}, "H3": {"Vzz_1e21_V_per_m2": 2.78, "asymmetry": 0.02, "isotope": "2H", "quadrupole_coupling_size_MHz": 0.192, "highest_NQR_line_MHz": 0.145}, "H4": {"Vzz_1e21_V_per_m2": 2.9, "asymmetry": 0.03, "isotope": "2H", "quadrupole_coupling_size_MHz": 0.2, "highest_NQR_line_MHz": 0.152}, "H5": {"Vzz_1e21_V_per_m2": 2.82, "asymmetry": 0.03, "isotope": "2H", "quadrupole_coupling_size_MHz": 0.195, "highest_NQR_line_MHz": 0.148}, "H6": {"Vzz_1e21_V_per_m2": 2.89, "asymmetry": 0.06, "isotope": "2H", "quadrupole_coupling_size_MHz": 0.2, "highest_NQR_line_MHz": 0.153}, "H7": {"Vzz_1e21_V_per_m2": 2.88, "asymmetry": 0.04, "isotope": "2H", "quadrupole_coupling_size_MHz": 0.199, "highest_NQR_line_MHz": 0.151}, "H8": {"Vzz_1e21_V_per_m2": 2.82, "asymmetry": 0.08, "isotope": "2H", "quadrupole_coupling_size_MHz": 0.195, "highest_NQR_line_MHz": 0.15}, "H9": {"Vzz_1e21_V_per_m2": 2.89, "asymmetry": 0.06, "isotope": "2H", "quadrupole_coupling_size_MHz": 0.2, "highest_NQR_line_MHz": 0.153}, "H10": {"Vzz_1e21_V_per_m2": 2.85, "asymmetry": 0.04, "isotope": "2H", "quadrupole_coupling_size_MHz": 0.197, "highest_NQR_line_MHz": 0.15}, "H11": {"Vzz_1e21_V_per_m2": 2.83, "asymmetry": 0.04, "isotope": "2H", "quadrupole_coupling_size_MHz": 0.196, "highest_NQR_line_MHz": 0.149}, "H12": {"Vzz_1e21_V_per_m2": 2.85, "asymmetry": 0.04, "isotope": "2H", "quadrupole_coupling_size_MHz": 0.197, "highest_NQR_line_MHz": 0.15}, "H13": {"Vzz_1e21_V_per_m2": 2.91, "asymmetry": 0.06, "isotope": "2H", "quadrupole_coupling_size_MHz": 0.201, "highest_NQR_line_MHz": 0.153}, "H14": {"Vzz_1e21_V_per_m2": 2.87, "asymmetry": 0.06, "isotope": "2H", "quadrupole_coupling_size_MHz": 0.199, "highest_NQR_line_MHz": 0.152}, "Ni": {"Vzz_1e21_V_per_m2": -15.8, "asymmetry": 0.07, "isotope": "61Ni", "quadrupole_coupling_size_MHz": 62.0, "highest_NQR_line_MHz": 31.0}, "B": {"Vzz_1e21_V_per_m2": -0.49, "asymmetry": 0.98, "isotope": "11B", "quadrupole_coupling_size_MHz": 0.482, "highest_NQR_line_MHz": 0.277}, "C1": {"Vzz_1e21_V_per_m2": -1.26, "asymmetry": 0.23}, "C2": {"Vzz_1e21_V_per_m2": -2.7, "asymmetry": 0.99}, "C3": {"Vzz_1e21_V_per_m2": -4.83, "asymmetry": 0.84}, "C4": {"Vzz_1e21_V_per_m2": 2.79, "asymmetry": 0.08}, "C5": {"Vzz_1e21_V_per_m2": 2.89, "asymmetry": 0.05}, "C6": {"Vzz_1e21_V_per_m2": -1.74, "asymmetry": 0.05}, "C7": {"Vzz_1e21_V_per_m2": -4.82, "asymmetry": 0.86}, "C8": {"Vzz_1e21_V_per_m2": 3.87, "asymmetry": 0.11}, "C9": {"Vzz_1e21_V_per_m2": -2.7, "asymmetry": 0.99}, "C10": {"Vzz_1e21_V_per_m2": 2.83, "asymmetry": 0.07}, "C11": {"Vzz_1e21_V_per_m2": 2.68, "asymmetry": 0.08}, "C12": {"Vzz_1e21_V_per_m2": 3.8, "asymmetry": 0.13}}}, "structure": {"cell": {"a": 7.461, "b": 8.663, "c": 9.251, "alpha": 115.77, "beta": 96.73, "gamma": 94.29}, "sites": [["N", "2i", 0.104, 0.1269, 0.2212], ["N", "2i", 0.2056, 0.8828, 0.9624], ["H", "2i", 0.0821, 0.3981, 0.9324], ["H", "2i", 0.0672, 0.3599, 0.2179], ["H", "2i", 0.1343, 0.2109, 0.9499], ["H", "2i", 0.1465, 0.2248, 0.7674], ["H", "2i", 0.1604, 0.7654, 0.4183], ["H", "2i", 0.2131, 0.5395, 0.5055], ["H", "2i", 0.2332, 0.6064, 0.2491], ["H", "2i", 0.2451, 0.9437, 0.7746], ["H", "2i", 0.2855, 0.0664, 0.5362], ["H", "2i", 0.3215, 0.388, 0.6704], ["H", "2i", 0.3802, 0.7997, 0.3756], ["H", "2i", 0.3921, 0.3756, 0.1319], ["H", "2i", 0.4463, 0.6463, 0.0944], ["H", "2i", 0.5075, 0.7804, 0.7049], ["Ni", "1a", 0, 0, 0], ["B", "2i", 0.1474, 0.8292, 0.2055], ["C", "2i", 0.0672, 0.2564, 0.8663], ["C", "2i", 0.12, 0.3008, 0.2929], ["C", "2i", 0.1627, 0.0387, 0.3041], ["C", "2i", 0.1999, 0.3998, 0.4535], ["C", "2i", 0.2398, 0.1354, 0.4683], ["C", "2i", 0.2376, 0.7467, 0.3192], ["C", "2i", 0.2567, 0.8039, 0.0562], ["C", "2i", 0.2601, 0.3147, 0.5433], ["C", "2i", 0.2944, 0.8748, 0.8414], ["C", "2i", 0.4039, 0.71, 0.0206], ["C", "2i", 0.4399, 0.7837, 0.8034], ["C", "2i", 0.4947, 0.6982, 0.8946]], "relaxed_in": "r²SCAN+rVV10", "starting_structure": "a measured one from the Crystallography Open Database"}, "ground_state": {"method": "r²SCAN+rVV10", "program": "our DFT code", "energy_above_hull_meV_per_atom": 212, "magnetic_order": "none"}, "notes_on_the_results": {"notes": ["By Löwdin's projections, B's p orbital along the axis of Vzz holds 0.78 electrons, and the two across it 0.74 each on average. These counts move charge from anions to cations, so they compare only between sites with like neighbours, and to about 0.03 electron. In our tests an imbalance of under 0.2 electron followed the gradient poorly.", "Where the asymmetry is near 1, Vzz's sign and axis say little.", "The remaining notes are on the crystal's structure and ground state.", "Its volume ends 7% smaller than in the measured structure from which it began. The calculation leaves out thermal and zero-point expansion."]}, "run_times": {"this_property": ["Our DFT code, r²SCAN+rVV10 single point with electric field gradients (59 atoms, 96 k-points): 22 s on 16 vCPUs (AMD EPYC).", "Our DFT code, r²SCAN+rVV10 single point (59 atoms, 96 k-points): 56 s on 16 vCPUs (Intel Xeon).", "Together these used 21 vCPU-minutes."]}}